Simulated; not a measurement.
{"formula": "SmPO4", "space_group": "P6_422", "property": "large polarons", "method": {"name": "r²SCAN, by Fröhlich's model and Feynman's solution of it, from the band masses, the Born charges and the vibrations at Γ", "program": "our DFT code", "known_error": "In our tests on six simple semiconductors and halides, the electrons' coupling lay within 20% of the value that follows from measurements in five (listed by Devreese, arXiv:cond-mat/0004497) and was half of it in CuCl (whose measured phonon we took from memory), and holes, edges of d or f bands and compounds of Pb, Bi or Po weren't tested; none of those tests used our PAW files with 4f in the core."}, "notes": ["With 4f held in the core, the band edges are those of the other electrons, and the real crystal may have a 4f level between them.", "Masses are in electron masses, at the polar phonons' energy from each band edge, and α is the Fröhlich coupling. The model leaves out short-range forces, which can trap a carrier whatever its α.", "The remaining notes are on the crystal's structure and ground state.", "A real form can lie above another if it is made at high pressure or temperature. DFT can also misrank two forms, as r²SCAN puts rutile above anatase, and hcp Co above bcc.", "Sm is calculated as trivalent, with its 4f electrons held in the core, so their moment and levels are left out. Its PAW file is pslibrary's, regenerated with an added f projector that was set by agreement with VASP.", "Sm's empty 4f level may really lie below the conduction band, and narrow the gap.", "The gap in r²SCAN is usually too narrow, unless a real 4f level lies inside it."], "caution": "Some of these results are doubtful; see the notes after them.", "values": {"electron_frohlich_coupling": 3.19, "electron_polaron_binding_meV": 198, "electron_polaron_mass_m_e": 1.5, "hole_frohlich_coupling": 7.05, "hole_polaron_binding_meV": null, "hole_polaron_mass_m_e": null, "mean_longitudinal_polar_phonon_meV": 59}, "structure": {"cell": {"a": 7.033, "c": 6.299}, "sites": [["Sm", "3c", 0.5, 0, 0], ["P", "3d", 0.5, 0, 0.5], ["O", "12k", 0.1382, 0.4454, 0.6832]], "relaxed_in": "r²SCAN", "starting_structure": "a measured one from the Crystallography Open Database"}, "ground_state": {"method": "r²SCAN", "program": "our DFT code", "energy_above_hull_meV_per_atom": 28, "magnetic_order_without_4f_moments": "none"}, "notes_on_the_results": {"notes": ["ε∞ is 2.78 and ε₀ is 7.97, and 1/ε∞ − 1/ε₀, as a mean over directions, is 0.233. The longitudinal polar modes that screen most lie between 39 and 141 meV. One mean stands for them only roughly.", "Electrons, at Γ: the conductivity mass is 0.75, and α uses ⟨√m⟩² = 0.75. Summed over the polar modes, α is 3.19, and with a mean phonon of 59 meV the length √(ħ/2mω) is 9.3 Å. The polaron is bound by 198 meV, and its mass is 1.5.", "Holes, at Γ: the conductivity mass is 3.5, and α uses ⟨√m⟩² = 3.6. Summed over the polar modes, α is 7.05, and with a mean phonon of 59 meV the length √(ħ/2mω) is 4.2 Å. The polaron is bound by 486 meV, and its mass is 77. The polaron's binding and mass count as no value, since so strongly coupled a carrier may well trap itself and hop, which a large polaron's model doesn't describe.", "The remaining notes are on the crystal's structure and ground state.", "The crystal's relaxation began in space group P3_121 with 18 atoms in the primitive cell, and ended within 0.03 Å of the higher symmetry of space group P6_422.", "The crystal lies 28 meV per atom above another structure of this formula, a measured one (COD 9001651) in space group P2_1/c."]}, "run_times": {"this_property": ["Our DFT code, r²SCAN DFPT Γ-point phonons, permittivity and Born charges with their ground state (18 atoms, 48 k-points): 4.2 min on 16 vCPUs (AMD EPYC).", "Our DFT code, r²SCAN single point with band energies (18 atoms, 48 k-points, bands at 56 k-points): 14 s on 16 vCPUs (Intel Xeon).", "Our DFT code, r²SCAN single point with band energies (18 atoms, 48 k-points, bands at 7 k-points): 11 s on 4 vCPUs (AMD EPYC).", "Together these used 72 vCPU-minutes."]}}